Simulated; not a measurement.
{"formula": "Cu2ZnGeTe2S2", "space_group": "C2", "property": "refractive index and optical absorption", "method": {"name": "r²SCAN by independent particles, moved to HSE06's gap, without excitons, local fields, phonons or spin–orbit coupling", "program": "dft", "known_error": "In our tests on 54 crystals with direct gaps over 1.2 eV, it missed the refractive index measured below the gap by 3% on average, while Abbe numbers were about a quarter too high, and absorption near the edge was often only half the measured."}, "notes": ["The onsets share the error of HSE06's gap. In our tests on 80 compounds of Cu or Ag, HSE06 missed the measured gap by 0.35 eV on average, and was usually too narrow.", "The remaining notes are on the crystal's structure and ground state.", "The ground state's two gaps alone don't show whether spin–orbit coupling has inverted the bands.", "r²SCAN puts Cu's and Ag's filled d levels too high, so such a compound's gap is typically 0.6 to 1.1 eV too narrow, and can close."], "caution": "Some of these results are doubtful; see the notes after them.", "values": {"refractive_index_at_long_wavelengths": 3.15, "electronic_permittivity": 9.93, "refractive_index_at_589_nm": 3.33, "refractive_index_at_589_nm_by_polarisation": {"along b": 3.04, "along c": 3.05, "perpendicular to the bc plane": 3.84}, "birefringence_at_long_wavelengths": 0.254, "birefringence_at_589_nm": 0.797, "abbe_number": null, "onset_of_direct_absorption_at_1_per_μm_eV": 1.06, "onset_above_band_gap_eV": 0.04, "onset_of_direct_absorption_at_10_per_μm_eV": 1.76, "direct_absorption_at_589_nm_per_μm": 19, "efficiency_of_an_ideal_solar_cell_0.5_μm_thick_by_direct_absorption_percent": 30.3}, "structure": {"cell": {"a": 12.555, "b": 5.648, "c": 5.645, "beta": 115.85}, "sites": [["Cu", "4c", 0.2497, 0, 0.3055], ["Zn", "2a", 0, 0.5293, 0], ["Ge", "2b", 0, 0.964, 0.5], ["Te", "4c", 0.1364, 0.2413, 0.8805], ["S", "4c", 0.1242, 0.7493, 0.378]], "relaxed_in": "r²SCAN", "starting_structure": "a calculated one from the Open Quantum Materials Database"}, "ground_state": {"method": "r²SCAN", "program": "dft", "energy_above_hull_meV_per_atom": 58, "magnetic_order": "none"}, "notes_on_the_results": {"notes": ["Every transition is moved up by 0.64 eV, which makes the least direct gap 1.02 eV, as in HSE06. That is also its band gap.", "The transition across r²SCAN's least direct gap, at Γ, is allowed: its Kane energy 2|p|²/m is 2.22 eV, as a mean over polarisations. That is summed over the 2 transitions within about 0.03 eV of the lowest. Another strong transition lies only 0.13 eV higher, and isn't counted.", "Some polarisation reaches 1 per μm at 1.03 eV, and at 1.15 eV all of them do, a spread of 0.11 eV. The first polarisation lies along b and the last at 4° from a, 90° apart.", "Up to 8 eV, the mean ε₂, smoothed, has peaks of 6.4 at 2.2 eV and 11 at 4.8 eV.", "Light of 589 nm lies above the direct gap, so the index there is the real part of a complex one, which we haven't tested and which can change fast with the wavelength. The mean index doesn't rise from 656 nm to 486, where it is 3.58 and 2.97, so it has no Abbe number.", "Sunlight (AM1.5G) offers 47.0 mA/cm² above the band gap of 1.02 eV, of which a film 500 nm thick on a mirror, with no reflection at its front, absorbs 45.0. With only the radiative loss of a perfect absorber with that gap, a film's efficiency would be 30.3%. That is as uncertain as the absorption near the edge.", "The shift exceeds the gap that it corrects, so the strength of the absorption near the edge is uncertain. If p, d or f levels of Te form a band edge, spin–orbit coupling mixes them, which can shrink the spread between polarisations.", "Spin–orbit coupling, which is left out, narrows the least direct gap by 0.09 eV, and may move the onsets by as much."]}, "run_times": {"this_property": ["HSE06 single point with band energies (8 atoms, 75 k-points, bands at 1 k-point): 30 s on 16 vCPUs (AMD EPYC).", "r²SCAN single point with independent-particle optics, 2 runs (8 atoms, 200 k-points): 37 s (1 k-point for the optics, 11 empty bands) and 13 min (35 empty bands) on 4 vCPUs (AMD EPYC).", "Together these used 61 vCPU-minutes."]}}